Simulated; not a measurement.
{"formula": "C15H18N2O", "space_group": "P1", "property": "orbital make-up of the electronic states", "method": {"name": "r²SCAN+rVV10, with Löwdin's projections of the states", "program": "our DFT code", "known_error": "In our tests on 61 crystals, our DFT code and VASP agreed within 0.05 eV on a centre and 1 point on a share nine times in ten, but another choice of orbitals often changes a share by 10 to 60% of itself, and typically moves a centre by 0.1 eV, or by 0.3 for an early metal's d and 0.7 for a metal's p."}, "notes": ["Our DFT code projects the states on free atoms' orbitals, made orthogonal by Löwdin's method, and our own script averages over energy, so counts and shares are approximate.", "A shell's centre is the mean energy of the middle 80% of its filled states, over all its element's atoms, and its marks are the means around their 10% and 90% points. Its count includes its share of the bonds, so a formally empty shell has one too.", "What a shell has below the lowest energy that is counted, as in the 2s bands of N, O and F, is left out, so its count can be short.", "Energies are from the valence-band top, and states are counted down to −12 eV. A shell may have gaps between its marks, so its centre is a mean and needn't be a level. Weight in a distant band can pull a mark far out, and the centre too.", "The shares of the highest filled and the lowest empty state are means over any states that are degenerate with them. Those within 0.3 eV can differ, since a flatter band nearby can outweigh that state.", "The rest of the states lies in shells that aren't named, such as most elements' outer s, or in no orbital, as between the atoms.", "The remaining notes are on the crystal's structure and ground state.", "In a crystal of molecules, the gap in r²SCAN+rVV10 was typically 35 to 45% narrower than by G₀W₀ in our tests."], "structure": {"cell": {"a": 5.086, "b": 8.707, "c": 14.269, "alpha": 82.56, "beta": 85.84, "gamma": 89.27}, "sites": [["C", "1a", 0, 0, 0], ["C", "1a", 0.0366, 0.6346, 0.5004], ["C", "1a", 0.0578, 0.1956, 0.5213], ["C", "1a", 0.0598, 0.9438, 0.8386], ["C", "1a", 0.1632, 0.846, 0.5614], ["C", "1a", 0.1806, 0.3284, 0.7016], ["C", "1a", 0.2388, 0.7456, 0.4969], ["C", "1a", 0.2236, 0.0928, 0.9853], ["C", "1a", 0.2819, 0.0383, 0.8229], ["C", "1a", 0.3097, 0.9765, 0.5892], ["C", "1a", 0.3188, 0.1977, 0.658], ["C", "1a", 0.3216, 0.4824, 0.1098], ["C", "1a", 0.3629, 0.1118, 0.897], ["C", "1a", 0.3869, 0.6057, 0.9417], ["C", "1a", 0.4326, 0.0676, 0.7277], ["C", "1a", 0.4294, 0.5789, 0.1821], ["C", "1a", 0.4544, 0.3248, 0.2445], ["C", "1a", 0.4717, 0.4979, 0.0143], ["C", "1a", 0.5254, 0.6269, 0.8533], ["C", "1a", 0.5608, 0.7299, 0.1412], ["C", "1a", 0.5593, 0.0572, 0.3362], ["C", "1a", 0.6138, 0.1841, 0.2692], ["C", "1a", 0.6927, 0.5086, 0.318], ["C", "1a", 0.6963, 0.4098, -0.0031], ["C", "1a", 0.7521, 0.5403, 0.8371], ["C", "1a", 0.7788, 0.9557, 0.3335], ["C", "1a", 0.8363, 0.4313, 0.9089], ["C", "1a", 0.842, 0.6714, 0.5665], ["C", "1a", 0.9194, 0.9251, 0.9266], ["C", "1a", 0.9602, 0.024, 0.2646], ["H", "1a", 0.003, 0.2861, 0.7442], ["H", "1a", 0.1545, 0.9875, 0.241], ["H", "1a", 0.1265, 0.4206, 0.6471], ["H", "1a", 0.1143, 0.5126, 0.1006], ["H", "1a", 0.2238, 0.2497, 0.475], ["H", "1a", 0.2098, 0.6731, 0.954], ["H", "1a", 0.3095, 0.3783, 0.7477], ["H", "1a", 0.2908, 0.1506, 0.0421], ["H", "1a", 0.2617, 0.6027, 0.2324], ["H", "1a", 0.2935, 0.3288, 0.3012], ["H", "1a", 0.4211, 0.752, 0.4531], ["H", "1a", 0.3777, 0.0389, 0.3799], ["H", "1a", 0.471, 0.0093, 0.5341], ["H", "1a", 0.4845, 0.2453, 0.6084], ["H", "1a", 0.428, 0.8018, 0.097], ["H", "1a", 0.4558, 0.7108, 0.7975], ["H", "1a", 0.5376, 0.1839, 0.886], ["H", "1a", 0.5253, 0.5275, 0.3692], ["H", "1a", 0.638, 0.094, 0.7378], ["H", "1a", 0.6138, 0.7956, 0.1973], ["H", "1a", 0.6535, 0.619, 0.5895], ["H", "1a", 0.7387, 0.7082, 0.0973], ["H", "1a", 0.7581, 0.3216, 0.0517], ["H", "1a", 0.8089, 0.6144, 0.3041], ["H", "1a", 0.8153, 0.4155, 0.3506], ["H", "1a", 0.7468, 0.8514, 0.9376], ["H", "1a", 0.8059, 0.8472, 0.3778], ["H", "1a", 0.8623, 0.5574, 0.7686], ["H", "1a", 0.8004, 0.8592, 0.6452], ["H", "1a", 0.8895, 0.9857, 0.0685], ["H", "1a", 0.9681, 0.242, 0.1831], ["H", "1a", 0.9542, 0.1188, 0.4817], ["H", "1a", 0.9224, 0.2869, 0.5398], ["H", "1a", 1.0112, 0.3623, 0.8969], ["H", "1a", 1.0002, 0.8822, 0.7824], ["H", "1a", 1.0342, 0.5387, 0.4597], ["O", "1a", 0.3345, 0.3251, 0.156], ["O", "1a", 0.4291, 0.9336, 0.6779], ["N", "1a", 0.1466, 0.109, 0.6073], ["N", "1a", 0.6071, 0.4666, 0.2301], ["N", "1a", 0.8584, 0.1614, 0.2261], ["N", "1a", 0.9209, 0.799, 0.603]], "relaxed_in": "r²SCAN+rVV10", "starting_structure": "a measured one from the Crystallography Open Database"}, "values": {"filled_shells": {"C 2p": {"electrons_per_atom": 2.8, "centre_eV": -4.86, "lower_mark_eV": -9.2, "upper_mark_eV": -0.9}, "H 1s": {"electrons_per_atom": 0.7, "centre_eV": -5.67, "lower_mark_eV": -9.7, "upper_mark_eV": -2.6}, "O 2p": {"electrons_per_atom": 4.3, "centre_eV": -4.07, "lower_mark_eV": -8.4, "upper_mark_eV": -1.3}, "N 2p": {"electrons_per_atom": 3.4, "centre_eV": -4.99, "lower_mark_eV": -9.8, "upper_mark_eV": -0.6}}, "shares_within_0.3_eV_of_the_valence_band_top_percent": {"C 2p": 93, "N 2p": 2, "O 2p": 2, "H 1s": 1, "the rest": 2}, "shares_within_0.3_eV_of_the_conduction_band_bottom_percent": {"C 2p": 86, "H 1s": 2, "N 2p": 1, "the rest": 10}, "shares_of_the_highest_filled_state_percent": {"C 2p": 93, "O 2p": 2, "N 2p": 2, "H 1s": 1, "the rest": 1}, "shares_of_the_lowest_empty_state_percent": {"C 2p": 87, "H 1s": 1, "N 2p": 1, "the rest": 10}}, "ground_state": {"method": "r²SCAN+rVV10", "program": "our DFT code", "energy_above_hull_meV_per_atom": 172, "magnetic_order": "none"}, "notes_on_the_results": {"notes": ["The remaining notes are on the crystal's structure and ground state.", "Its volume ends 7% smaller than in the measured structure from which it began. The calculation leaves out thermal and zero-point expansion."]}, "run_times": {"this_property": ["Our DFT code, r²SCAN+rVV10 single point with density of states (72 atoms, 45 k-points, 308-point k-mesh for the density of states): 7.1 min on 16 vCPUs (Intel Xeon)."]}}